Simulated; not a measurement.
{"series": "Defects on As's site in GaAs, at a charge of 0, as scatterers of heat", "what_changes": "the guest", "about": "These values are gathered from the members' own records, and the series may have further members that aren't given here. A pair of members is compared in the methods that have both. The methods disagree on it if two put it in opposite orders, each by more than any stated margin, and it's otherwise too close to tell if one is within that margin. Signs are counted likewise. A percentage is null where the mean size is within the margin. Agreement between methods doesn't show that they're right.", "quantities": [{"quantity": "the thermal resistivity that 1e20 defects per cm³ add at 300 K, in m K/kW", "methods_and_checks": ["Each value is from VASP's force constants in that method, our T-matrix for one defect, and phono3py's Boltzmann equation, with our own sum over the three lowest branches. HSE06 and PBEsol take part of their force constants from r²SCAN, so the three aren't independent. Scattering by free carriers is left out, and for dopants that give them the measured added resistivity is typically four times r²SCAN's. For other impurities r²SCAN's is typically off by a factor of 1.6, either way. Both missed our pass mark of 1.5. Defects nearly always lower the conductivity, so the tally of signs says little here."], "members": [{"member": "H", "note": "It's rough in every method, for a reason that its own record gives. In r²SCAN the guest has moved 1.0 Å off the site of the As that it replaces, so it isn't a plain substitution, and is more like an interstitial beside a vacancy.", "r²SCAN": 51.4, "HSE06": 47.4, "PBEsol": 39.1}, {"member": "N", "r²SCAN": 7.93, "HSE06": 7.44, "PBEsol": 7.89}, {"member": "O", "note": "In r²SCAN the guest has moved 0.6 Å off the site of the As that it replaces, so it isn't a plain substitution.", "r²SCAN": 23.6, "HSE06": 22.1}, {"member": "F", "note": "In r²SCAN the guest has moved 1.2 Å off the site of the As that it replaces, so it isn't a plain substitution, and is more like an interstitial beside a vacancy.", "r²SCAN": 25.8, "HSE06": 25.1, "PBEsol": 29.0}, {"member": "P", "r²SCAN": 3.17, "HSE06": 2.93, "PBEsol": 3.01}, {"member": "Cl", "note": "It's rough in every method, for a reason that its own record gives. In r²SCAN the guest has moved 1.0 Å off the site of the As that it replaces, so it isn't a plain substitution.", "r²SCAN": 48.4, "HSE06": 49.5, "PBEsol": 50.1}, {"member": "Sb", "r²SCAN": 5.01, "HSE06": 4.68, "PBEsol": 6.09}, {"member": "Bi", "r²SCAN": 17.1, "HSE06": 16.4, "PBEsol": 18.8}], "agreement": {"all methods": {"on_each_member's_sign": {"agree": 8, "disagree": 0}, "on_each_pair's_order": {"agree": 27, "disagree": 1}}, "HSE06 against r²SCAN": {"on_each_member's_sign": {"agree": 8, "disagree": 0}, "on_each_pair's_order": {"agree": 27, "disagree": 1}, "mean_difference": -0.857, "mean_absolute_difference_as_percent_of_the_mean_size": 5.0, "mean_absolute_difference_in_changes_between_members_as_percent_of_their_mean_size": 7.0}, "PBEsol against r²SCAN": {"on_each_member's_sign": {"agree": 7, "disagree": 0}, "on_each_pair's_order": {"agree": 20, "disagree": 1}, "mean_difference": -0.689, "mean_absolute_difference_as_percent_of_the_mean_size": 12.7, "mean_absolute_difference_in_changes_between_members_as_percent_of_their_mean_size": 20.8}}}, {"quantity": "the fall in the conductivity, as a mean over directions, at 300 K with 1e20 defects per cm³, in per cent", "methods_and_checks": ["Each value is from VASP's force constants in that method, our T-matrix for one defect, and phono3py's Boltzmann equation, with our own sum over the three lowest branches. HSE06 and PBEsol take part of their force constants from r²SCAN, so the three aren't independent. Scattering by free carriers is left out, and for dopants that give them the measured added resistivity is typically four times r²SCAN's. For other impurities r²SCAN's is typically off by a factor of 1.6, either way. Both missed our pass mark of 1.5. Defects nearly always lower the conductivity, so the tally of signs says little here."], "members": [{"member": "H", "note": "It's rough in every method, for a reason that its own record gives. In r²SCAN the guest has moved 1.0 Å off the site of the As that it replaces, so it isn't a plain substitution, and is more like an interstitial beside a vacancy.", "r²SCAN": 68.9, "HSE06": 69.0, "PBEsol": 59.1}, {"member": "N", "r²SCAN": 25.5, "HSE06": 25.9, "PBEsol": 22.6}, {"member": "O", "note": "In r²SCAN the guest has moved 0.6 Å off the site of the As that it replaces, so it isn't a plain substitution.", "r²SCAN": 50.4, "HSE06": 51.0}, {"member": "F", "note": "In r²SCAN the guest has moved 1.2 Å off the site of the As that it replaces, so it isn't a plain substitution, and is more like an interstitial beside a vacancy.", "r²SCAN": 52.7, "HSE06": 54.1, "PBEsol": 51.7}, {"member": "P", "r²SCAN": 12.0, "HSE06": 12.1, "PBEsol": 10.0}, {"member": "Cl", "note": "It's rough in every method, for a reason that its own record gives. In r²SCAN the guest has moved 1.0 Å off the site of the As that it replaces, so it isn't a plain substitution.", "r²SCAN": 67.6, "HSE06": 69.9, "PBEsol": 64.9}, {"member": "Sb", "r²SCAN": 17.8, "HSE06": 18.0, "PBEsol": 18.4}, {"member": "Bi", "r²SCAN": 42.5, "HSE06": 43.4, "PBEsol": 41.0}], "agreement": {"margin": 1.0, "all methods": {"on_each_member's_sign": {"agree": 8, "disagree": 0}, "on_each_pair's_order": {"agree": 27, "disagree": 1}}, "HSE06 against r²SCAN": {"on_each_member's_sign": {"agree": 8, "disagree": 0}, "on_each_pair's_order": {"agree": 27, "disagree": 0, "too_close_to_tell": 1}, "mean_difference": 0.75, "mean_absolute_difference_as_percent_of_the_mean_size": 1.8, "mean_absolute_difference_in_changes_between_members_as_percent_of_their_mean_size": 3.3}, "PBEsol against r²SCAN": {"on_each_member's_sign": {"agree": 7, "disagree": 0}, "on_each_pair's_order": {"agree": 20, "disagree": 1}, "mean_difference": -2.76, "mean_absolute_difference_as_percent_of_the_mean_size": 7.1, "mean_absolute_difference_in_changes_between_members_as_percent_of_their_mean_size": 12.2}}}, {"quantity": "the guest's mean stiffness against being moved alone, as a change in per cent from that of the atom that it replaces", "methods_and_checks": ["Each value is from VASP's force constants in that method, our T-matrix for one defect, and phono3py's Boltzmann equation, with our own sum over the three lowest branches. HSE06 and PBEsol take part of their force constants from r²SCAN, so the three aren't independent. Scattering by free carriers is left out, and for dopants that give them the measured added resistivity is typically four times r²SCAN's. For other impurities r²SCAN's is typically off by a factor of 1.6, either way. Both missed our pass mark of 1.5."], "members": [{"member": "H", "note": "It's rough in every method, for a reason that its own record gives. In r²SCAN the guest has moved 1.0 Å off the site of the As that it replaces, so it isn't a plain substitution, and is more like an interstitial beside a vacancy.", "r²SCAN": -60.0, "HSE06": -61.0, "PBEsol": -83.0}, {"member": "N", "r²SCAN": -4.0, "HSE06": -2.0, "PBEsol": 0.0}, {"member": "O", "note": "In r²SCAN the guest has moved 0.6 Å off the site of the As that it replaces, so it isn't a plain substitution.", "r²SCAN": -35.0, "HSE06": -33.0}, {"member": "F", "note": "In r²SCAN the guest has moved 1.2 Å off the site of the As that it replaces, so it isn't a plain substitution, and is more like an interstitial beside a vacancy.", "r²SCAN": -69.0, "HSE06": -70.0, "PBEsol": -70.0}, {"member": "P", "r²SCAN": 2.0, "HSE06": 2.0, "PBEsol": 3.0}, {"member": "Cl", "note": "It's rough in every method, for a reason that its own record gives. In r²SCAN the guest has moved 1.0 Å off the site of the As that it replaces, so it isn't a plain substitution.", "r²SCAN": -68.0, "HSE06": -70.0, "PBEsol": -70.0}, {"member": "Sb", "r²SCAN": 2.0, "HSE06": 1.0, "PBEsol": 0.0}, {"member": "Bi", "r²SCAN": -2.0, "HSE06": -3.0, "PBEsol": -4.0}], "agreement": {"margin": 2.0, "all methods": {"on_each_member's_sign": {"agree": 4, "disagree": 0, "too_close_to_tell": 4}, "on_each_pair's_order": {"agree": 22, "disagree": 2, "too_close_to_tell": 4}}, "HSE06 against r²SCAN": {"on_each_member's_sign": {"agree": 4, "disagree": 0, "too_close_to_tell": 4}, "on_each_pair's_order": {"agree": 25, "disagree": 0, "too_close_to_tell": 3}, "mean_difference": -0.25, "mean_absolute_difference_as_percent_of_the_mean_size": 4.1, "mean_absolute_difference_in_changes_between_members_as_percent_of_their_mean_size": 4.4}, "PBEsol against r²SCAN": {"on_each_member's_sign": {"agree": 3, "disagree": 0, "too_close_to_tell": 4}, "on_each_pair's_order": {"agree": 15, "disagree": 2, "too_close_to_tell": 4}, "mean_difference": -3.57, "mean_absolute_difference_as_percent_of_the_mean_size": 16.9, "mean_absolute_difference_in_changes_between_members_as_percent_of_their_mean_size": 21.4}}}]}